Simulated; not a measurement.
{"formula": "MoCr2Pd9", "space_group": "P4/mmm", "property": "plasma frequency and Fermi velocity", "method": {"name": "r²SCAN", "program": "The DFT code and BoltzTraP2 26.3.1", "known_error": "In our tests on 28 metals, its plasma frequencies missed the measured ones by 13% in the median and were mostly too high, most of all in the magnets Fe and FeSn, at 1.7 and 2.6 times the measured."}, "notes": ["BoltzTraP2 interpolated the bands from 7560 irreducible k-points. The sums over the Fermi surface are at 300 K, without spin–orbit coupling. The plasma frequency is Drude's, unscreened. All electrons are taken to have one mean free path λ, which isn't calculated. Correlations that make electrons heavier are left out.", "These are the figures of the magnetic order that is given, and can change much with that order.", "The remaining notes are on the crystal's structure and ground state.", "r²SCAN puts the magnetic metals Cr, Fe and Co too low in energy beside many of their compounds, so one that has been made can seem unstable, most of all where that element is among its competing phases.", "r²SCAN can give a metal moments that are too large, or that the real one lacks, and can choose the wrong order."], "values": {"plasma_frequency_eV": 3.18, "rms_fermi_velocity_1e5_m_per_s": 2.43, "resistivity_times_mean_free_path_1e-16_ohm_m2": 13.2, "lowest_plasma_frequency_eV": 2.8, "highest_plasma_frequency_eV": 3.35, "resistivity_times_mean_free_path_along_best_axis_1e-16_ohm_m2": 12.3, "resistivity_times_mean_free_path_along_worst_axis_1e-16_ohm_m2": 15.6}, "structure": {"cell": {"a": 3.895, "c": 11.756}, "sites": [["Mo", "1a", 0, 0, 0], ["Cr", "2g", 0, 0, 0.3382], ["Pd", "1c", 0.5, 0.5, 0], ["Pd", "2e", 0, 0.5, 0.5], ["Pd", "2h", 0.5, 0.5, 0.3314], ["Pd", "4i", 0, 0.5, 0.1628]], "relaxed_in": "r²SCAN", "starting_structure": "a calculated one from the Alexandria database"}, "ground_state": {"method": "r²SCAN", "program": "dft", "energy_above_hull_meV_per_atom": 22, "magnetic_order": "antiferromagnetic"}, "notes_on_the_results": {"notes": ["The plasma frequency is 3.35 eV in the ab plane and 2.80 along c, with a root mean square of 3.18. On their own k-mesh, these sums have 0.98 states per eV and atom at the Fermi level.", "The resistivity times λ is 12.3 × 10⁻¹⁶ Ω m² in the ab plane and 15.6 along c, with a harmonic mean of 13.2."]}, "run_times": {"this_property": ["r²SCAN single point with band energies, 74 runs (24 atoms, 243 k-points, spin-polarised): from 41 s (bands at 30 k-points) to 3.5 min (bands at 160 k-points) on 16 vCPUs, summing to 2.1 h.", "BoltzTraP2, band interpolation and Boltzmann transport, 6 runs (24 atoms, 44 bands): from 5 s (157 irreducible k-points) to 75 s (2,669 irreducible k-points) on 4 vCPUs (Intel Xeon), summing to 1.9 min.", "BoltzTraP2, band interpolation and Boltzmann transport (24 atoms, 44 bands, 7,560 irreducible k-points): 5.6 min on 32 vCPUs (AMD EPYC).", "Together these used 36 vCPU-hours."]}}